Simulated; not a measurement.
{"formula": "Tb5DyN6", "space_group": "C2/m", "property": "effective masses", "method": {"name": "r²SCAN without spin–orbit coupling or phonons, as the bare bands' conductivity masses, averaged over each edge's carriers at 300 K", "program": "Our DFT code and BoltzTraP2 26.3.1"}, "notes": ["A carrier's mass is the harmonic mean over directions.", "The distance to the next band is the least at one k-point, among the states within 0.1 eV of the edge.", "Real 4f levels, which are left out, can lie within the gap, and then take the place of a band edge.", "Coordinates of k are in the reciprocal axes of the conventional cell.", "The remaining notes are on the crystal's structure and ground state.", "Tb and Dy are calculated as trivalent, with their 4f electrons held in the core, so those moments and levels are left out. Their PAW files are pslibrary's, regenerated with an added f projector that was set by agreement with VASP."], "caution": "Some of these results are doubtful; see the notes after them.", "structure": {"cell": {"a": 6.025, "b": 10.436, "c": 6.025, "beta": 109.47}, "sites": [["Tb", "2a", 0, 0, 0], ["Tb", "4g", 0, 0.3335, 0], ["Tb", "4h", 0, 0.1667, 0.5], ["Dy", "2d", 0, 0.5, 0.5], ["N", "4i", 0.2509, 0, 0.7494], ["N", "8j", 0.2493, 0.3339, 0.7495]], "relaxed_in": "r²SCAN", "starting_structure": "a calculated one from the Alexandria database"}, "values": {"electron_mass_mₑ": 0.18, "electron_density_of_states_mass_mₑ": 0.52, "effective_density_of_conduction_states_at_300_K_per_cm3": 9.5e+18, "conduction_bottom_at": "zone-boundary point k = (0.5, 0.5, −0.5)", "distance_to_the_next_conduction_band_eV": 1.43, "hole_mass_mₑ": 0.49, "hole_masses_by_direction_mₑ": {"along [101]": 0.48, "along b": 0.48, "along [10−1]": 0.49}, "hole_density_of_states_mass_mₑ": 1.2, "effective_density_of_valence_states_at_300_K_per_cm3": 3.2e+19, "valence_top_at": "Γ", "distance_to_the_next_valence_band_eV": 0.0}, "ground_state": {"method": "r²SCAN", "program": "our DFT code", "energy_above_hull_meV_per_atom": 1, "magnetic_order_without_4f_moments": "none"}, "notes_on_the_results": {"notes": ["Three bands meet at the valence top, to within 5 meV.", "The gap of these bands, 0.32 eV, is well under HSE06's, 0.80, so a light band's mass is probably too light.", "The remaining notes are on the crystal's structure and ground state.", "In r²SCAN, a gap as narrow as this crystal's is often half the real one, or less."], "on_the_method": {"known_error": "These bands' gap is far from HSE06's, which our tests don't cover, and a light band's mass can then be off by a factor of two or more."}}, "run_times": {"this_property": ["Our DFT code, r²SCAN single point with band energies, 5 runs (12 atoms, 5×5×5 k-mesh): from 6 s (bands at 86 k-points) to 19 s (bands at 320 k-points) on 16 vCPUs (Intel Xeon), summing to 63 s.", "Our DFT code, r²SCAN single point with band energies (12 atoms, 5×5×5 k-mesh, bands at 1 k-point): 16 s on 4 vCPUs (Intel Xeon).", "BoltzTraP2, band interpolation and Boltzmann transport (12 atoms, 4 bands, 596 irreducible k-points): 4 s on 4 vCPUs (AMD EPYC).", "Together these used 18 vCPU-minutes."]}}